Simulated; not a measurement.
{"title": "SiH₄(g) → SiH₃* + H*, at two atoms of one trimer (bare As and bare As) on GaAs(111)B-2×2", "sort": "dissociative adsorption", "process": "epitaxy on GaAs from the vapour, or its doping, pretreatment or contamination", "equation": "SiH₄(g) → SiH₃* + H*", "surface": "GaAs(111)B-2×2: one As trimer and one rest atom in each 2×2 unit. It is clean. The site is two atoms of one trimer (As and As), which are bare. In the equation, * marks a group on the surface.", "molecules": ["silane"], "series": [{"series": "dissociative adsorption, as the face changes (reaction: SiH₄(g) → SiH₃* + H*; crystal: GaAs; cover of the other sites: none)", "what_changes": "the face", "here": "(111)B-2×2, at two atoms of one trimer (bare As and bare As)"}, {"series": "dissociative adsorption, as the reaction changes (crystal: GaAs; face: (111)B-2×2; cover of the other sites: none; at two atoms of one trimer (bare As and bare As))", "what_changes": "the reaction", "here": "SiH₄(g) → SiH₃* + H*"}, {"series": "dissociative adsorption, as the crystal changes (reaction: SiH₄(g) → SiH₃* + H*; face: (111)B-2×2; cover of the other sites: none; at two atoms of one trimer (bare As and bare As))", "what_changes": "the crystal", "here": "GaAs"}], "method": {"slab": "The slab has 6 atomic layers, and was built at the bulk's r²SCAN+rVV10 lattice constants. Its lowest two layers are held, as is the underside's ending of H on three dangling bonds in four and AsH₃ on the fourth. The top's reconstruction and cover were chosen, and weren't tested against others. For this record DFT relaxed all but the 45 held atoms of the slab's 102 (Ga₃₆As₄₈H₁₈), in a periodic cell of 13.83 by 13.83 Å at 60° (1.66 nm²) that is 30 Å high.", "dft": "Plane-wave PAW DFT in our DFT code, with a cutoff of 510 eV (around which the plane waves fade out), a 2×2 mesh of k-points shifted from Γ by 0.5 and 0.5 of a step, Gaussian smearing of 0.02 eV and a dipole correction. Each gas is one molecule in a box, at the same cutoff. Structures were converged on r²SCAN+rVV10's own forces, to 0.03 eV/Å unless a doubt says otherwise, by our optimiser, in which a learned potential only chooses the next point. Each energy is then a single point with a search for lower electronic states, magnetic ones included. The values in HSE06-D3(BJ), rev-vdW-DF2, RPBE and ωB97M-V are such single points on r²SCAN+rVV10's structures, and not those methods' own minima or saddles. RPBE has no dispersion term, so can put a state that dispersion binds, as it does a large adsorbed molecule, far too high.", "search": "Paths were searched with the potential PET-MAD (PET-MAD-S 1.6, learned from r²SCAN without spin), with D3(BJ) added. From 2 choices of reacting atoms it relaxed 100 poses with the bonds half made, tried to climb from 6 of them to saddles, and drove the bonds from 10 other starts, and found 10 paths, repeats included. 3 of the lowest paths were then tried in DFT. The record gives one that runs downhill from the gas if there is one, and otherwise the lowest, preferring those without side reactions. Each saddle has a negative curvature in DFT, and was followed down on both sides. A lower path, or another reaction altogether, may exist. Any barrier between the gas and the path's start wasn't searched for in DFT.", "zero_point_terms": "They are harmonic, from the vibrations of 10 atoms at and around the reacting bonds, with all the others held. Each is for r²SCAN+rVV10's own states, and needn't suit a method whose value is between others.", "warnings": "The optimiser's points go through the program's interface for dynamics, which can warn of a trajectory's energy whenever the search jumps to an unrelated structure. A real change of electronic state at a given structure shows against its single point, and is then listed as a doubt."}, "known_errors": ["This sort of step missed our check against measurements. Against 3 measured activation energies of hydrides' and HCl's sticking on Si(001) and Ge(001), with zero-point terms added and the lowest of our mechanisms for each, r²SCAN+rVV10 was off by 0.33 eV on average (98% of their mean size), and too low in each. On the same structures the error was 0.26 eV (77%) in HSE06-D3(BJ), 0.21 eV (62%) in rev-vdW-DF2, 0.19 eV (57%) in RPBE. An apparent activation energy of sticking is only a rough measure of the saddle's energy from the gas.", "In 94 random steps of this kind, a second search with two to four times the tries found a path more than 0.1 eV lower, or one with no barrier, in 6, where barriers averaged 1.0 eV. Six slower ones hadn't ended, and neither search can find a mechanism that wasn't among its routes.", "On our structures, mostly of non-metals, VASP's single points repeated 133 of r²SCAN+rVV10's barriers to 0.008 eV on average (1% of their mean size), and 159 reaction energies to 0.012 eV (1%). A finer k-mesh moved such values by under 0.01 eV on average (under 1%), and by 0.17 eV at most.", "Energies are electronic ones, extrapolated to no smearing, with no zero-point, thermal or entropy terms and no spin–orbit coupling. They hold for this slab and coverage, and the slab's size wasn't varied for this case."], "doubts": ["Some of these results are doubtful; see the notes after them."], "reacting_bonds": {"site_and_mechanism": "SiH₃ goes to a surface As atom and H to the other", "bonds_to_form": ["Si103–As98", "H104–As97"], "bonds_to_break": ["Si103–H104"], "bonds_free_to_break_or_stay": ["As97–As98"]}, "outcome": "One saddle was found on the path.", "values": [{"quantity": "barrier", "definition": "The energy of the saddle less that of the adsorbed complex. The path itself starts 0.12 eV above the latter, and no barrier between those two was calculated.", "eV": {"r²SCAN+rVV10": 1.95, "HSE06-D3(BJ)": 2.02, "rev-vdW-DF2": 1.91, "RPBE": 1.81, "ωB97M-V": 2.36}, "agreement": "The slab's 4 methods with dispersion span 0.45 eV, or 23% of r²SCAN+rVV10's value.", "zero_point_term_to_add_eV": {"r²SCAN+rVV10": -0.07}}, {"quantity": "saddle's energy from the gas", "definition": "The energy of the saddle less that of the reactants apart. It's negative where the saddle lies below the gas's level.", "eV": {"r²SCAN+rVV10": 1.72, "HSE06-D3(BJ)": 1.63, "rev-vdW-DF2": 1.67, "RPBE": 1.95, "ωB97M-V": 2.05}, "agreement": "The slab's 4 methods with dispersion agree on the sign, and span 0.42 eV, or 24% of r²SCAN+rVV10's value. RPBE, without dispersion, has the same sign as r²SCAN+rVV10.", "zero_point_term_to_add_eV": {"r²SCAN+rVV10": -0.03}}, {"quantity": "reverse barrier, with further reactions", "definition": "The energy of the saddle less that of the path's end. It isn't that of the equation as written, since other bonds have changed too (in the path's end, As4–As97 parted).", "eV": {"r²SCAN+rVV10": 0.49, "HSE06-D3(BJ)": 0.54, "rev-vdW-DF2": 0.45, "RPBE": 0.34, "ωB97M-V": 0.87}, "agreement": "The slab's 4 methods with dispersion span 0.42 eV, or 86% of r²SCAN+rVV10's value.", "zero_point_term_to_add_eV": {"r²SCAN+rVV10": -0.06}}, {"quantity": "largest rise", "definition": "Each method's own largest rise from one state to a later one, between the reactants and the products, among the states that it calculated. In r²SCAN+rVV10 it's from the adsorbed complex to the saddle.", "eV": {"r²SCAN+rVV10": 1.95, "HSE06-D3(BJ)": 2.02, "rev-vdW-DF2": 1.91, "RPBE": 1.95, "ωB97M-V": 2.36}, "agreement": "The slab's 4 methods with dispersion span 0.45 eV, or 23% of r²SCAN+rVV10's value.", "zero_point_term_to_add_eV": {"r²SCAN+rVV10": -0.07}}, {"quantity": "adsorption energy", "definition": "The energy of the adsorbed complex less that of the reactants apart. It's negative where the gas binds, before it reacts. Only places near the reacting sites were searched.", "eV": {"r²SCAN+rVV10": -0.24, "HSE06-D3(BJ)": -0.39, "rev-vdW-DF2": -0.24, "RPBE": 0.14, "ωB97M-V": -0.31}, "agreement": "The slab's 4 methods with dispersion agree on the sign, and span 0.15 eV, or 63% of r²SCAN+rVV10's value. RPBE, without dispersion, has the opposite sign to r²SCAN+rVV10.", "zero_point_term_to_add_eV": {"r²SCAN+rVV10": 0.03}}, {"quantity": "reaction energy, with further reactions", "definition": "The energy of the path's end less that of the reactants apart. It's negative where the step releases energy. The product is the minimum in which this path ends, and may not be the lowest. It isn't that of the equation as written, since other bonds have changed too (in the path's end, As4–As97 parted).", "eV": {"r²SCAN+rVV10": 1.23, "HSE06-D3(BJ)": 1.09, "rev-vdW-DF2": 1.22, "RPBE": 1.61, "ωB97M-V": 1.18}, "agreement": "The slab's 4 methods with dispersion agree on the sign, and span 0.14 eV, or 11% of r²SCAN+rVV10's value. RPBE, without dispersion, has the same sign as r²SCAN+rVV10.", "zero_point_term_to_add_eV": {"r²SCAN+rVV10": 0.02}}, {"quantity": "reaction energy to the lowest product found", "definition": "The same equation's energy, to the lowest product of a separate search over sites and conformers, which was built by rule and relaxed by DFT. No path to that product was calculated. This case's series take this value. Its route or site, before it relaxed: SiH₃ goes to a surface As atom and H to the other. In it As97 is bonded to Si103, As4 and As99; As98 is bonded to H104, As6 and As99; Si103 is bonded to H106, H107, H105 and As97; H104 is bonded to As98.", "eV": {"r²SCAN+rVV10": -0.18, "HSE06-D3(BJ)": -0.41, "rev-vdW-DF2": -0.08, "RPBE": 0.43, "ωB97M-V": -0.28}, "agreement": "The slab's 4 methods with dispersion agree on the sign, and span 0.33 eV, or 183% of r²SCAN+rVV10's value. RPBE, without dispersion, has the opposite sign to r²SCAN+rVV10."}], "rate_constants": {"about": "log₁₀ of rates in s⁻¹ over one saddle at one site, by harmonic transition-state theory. Each takes its method's energies, and r²SCAN+rVV10's quantum vibrations of the atoms that the zero-point terms cover, with those under 50 cm⁻¹ raised to that. The spread is that of the methods with dispersion. It isn't the whole error, since tunnelling, other paths, anharmonic motion and the other atoms' entropy are left out. None is given where a barrier is too low for the theory, or from a molecule that the method binds by under 3kT. They haven't been checked against measurements, and aren't rates of growth or etching.", "tables": [{"of": "From the gas over the saddle. It's for a free site and an ideal gas at 1 Torr, and holds while adsorbed molecules mostly desorb again. None is given where they would mostly fill the site.", "rates": [{"celsius": 400, "log10_per_second": {"r²SCAN+rVV10": -9.7, "HSE06-D3(BJ)": -9.0, "rev-vdW-DF2": -9.4, "RPBE": -11.4, "ωB97M-V": -12.2}, "spread_in_decades": 3.2}, {"celsius": 550, "log10_per_second": {"r²SCAN+rVV10": -7.3, "HSE06-D3(BJ)": -6.7, "rev-vdW-DF2": -7.0, "RPBE": -8.7, "ωB97M-V": -9.3}, "spread_in_decades": 2.6}, {"celsius": 700, "log10_per_second": {"r²SCAN+rVV10": -5.6, "HSE06-D3(BJ)": -5.1, "rev-vdW-DF2": -5.3, "RPBE": -6.8, "ωB97M-V": -7.3}, "spread_in_decades": 2.2}]}, {"of": "From the adsorbed complex over the saddle. The molecule can desorb instead, so this doesn't rank gases by how readily they react.", "rates": [{"celsius": 400, "log10_per_second": {"r²SCAN+rVV10": -2.6, "HSE06-D3(BJ)": -3.1, "rev-vdW-DF2": -2.2, "RPBE": null, "ωB97M-V": -5.6}, "spread_in_decades": 3.4}, {"celsius": 550, "log10_per_second": {"r²SCAN+rVV10": null, "HSE06-D3(BJ)": -0.4, "rev-vdW-DF2": null, "RPBE": null, "ωB97M-V": -2.5}}, {"celsius": 700, "log10_per_second": {"r²SCAN+rVV10": null, "HSE06-D3(BJ)": 1.5, "rev-vdW-DF2": null, "RPBE": null, "ωB97M-V": -0.3}}]}]}, "states": {"about": "All of these are r²SCAN+rVV10's, unless a key names another method. An atom's number is its place in the cell, and a bonded neighbour is any atom within about 1.3 times the sum of the covalent radii, which at a saddle can be a mere contact. Energies count from the surface before the step, with any arriving gas far away. An imaginary wavenumber is from DFT's curvature along a direction that the optimiser's model gave, so its size is a lower limit. Stiff vibrations are the harmonic ones above 1300 cm⁻¹, of the atoms around the reacting bonds alone. Bader's charges are left out where their basins were doubtful, and on a slab with covalent bonds between like atoms, where their signs can mislead. Löwdin's are on another scale, and are too positive by the electrons that their orbitals miss, as their mean shows. A slab's gap and edges are those of the whole thin slab at its k-points, surface states and underside included, so they aren't the material's own. Those points omit Γ, so they can overstate even the slab's gap, and serve only to compare states. Where a molecule has no bound empty level, its LUMO is a state of its box. The dipole is the whole cell's, and is positive where its positive end is on top.", "in_order": [{"state": "the surface before the step", "is": "a minimum", "lengths_Å": {"As97–As98": 2.48}, "bonded_neighbours_Å": {"As97": "As4 2.45, As98 2.48, As99 2.49", "As98": "As6 2.45, As99 2.48, As97 2.48"}, "loewdin_charges_e": {"As97": 0.08, "As98": 0.08, "mean of all atoms": 0.03}, "gap_eV": {"r²SCAN+rVV10": 1.77, "HSE06-D3(BJ)": 2.16}, "band_edges_from_the_vacuum_eV": {"r²SCAN+rVV10": {"highest_filled": -5.3, "lowest_empty": -3.53}, "HSE06-D3(BJ)": {"highest_filled": -5.48, "lowest_empty": -3.32}}, "dipole_e_Å": -1.54}, {"state": "the arriving gas", "is": "a molecule of SiH₄", "lengths_Å": {"Si103–H104": 1.48}, "stiff_vibrations_per_cm": [2237, 2242, 2243, 2244], "bonded_neighbours_Å": {"Si103": "H106 1.48, H105 1.48, H104 1.48, H107 1.48", "H104": "Si103 1.48"}, "loewdin_charges_e": {"Si103": 0.56, "H104": -0.08, "mean of all atoms": 0.05}, "homo_lumo_gap_eV": {"r²SCAN+rVV10": 8.81, "HSE06-D3(BJ)": 9.0}}, {"state": "the adsorbed complex", "is": "a minimum off the path, the lowest that was found with the gas whole, which may lie at another site", "energy_eV": -0.24, "lengths_Å": {"Si103–H104": 1.48, "Si103–As2": 3.67, "H104–As102": 3.43}, "stiff_vibrations_per_cm": [2220, 2227, 2229, 2231], "bonded_neighbours_Å": {"As2": "Ga23 2.42, Ga16 2.42, Ga14 2.42", "As102": "As12 2.45, As101 2.48, As100 2.49", "Si103": "H107 1.48, H106 1.48, H104 1.48, H105 1.48", "H104": "Si103 1.48"}, "loewdin_charges_e": {"As2": -0.15, "As102": 0.08, "Si103": 0.53, "H104": -0.09, "mean of all atoms": 0.03}, "gap_eV": {"r²SCAN+rVV10": 1.77, "HSE06-D3(BJ)": 2.15}, "dipole_e_Å": -1.57}, {"state": "the path's start", "is": "a minimum", "energy_eV": -0.12, "lengths_Å": {"Si103–As98": 3.85, "H104–As97": 3.39, "Si103–H104": 1.48, "As97–As98": 2.48}}, {"state": "the saddle", "is": "a saddle", "energy_eV": 1.72, "lengths_Å": {"Si103–As98": 2.43, "H104–As97": 1.78, "Si103–H104": 1.99, "As97–As98": 2.46}, "angles_deg": {"H104–Si103–As98": 62, "As97–As98–Si103": 93, "Si103–H104–As97": 140, "As98–As97–H104": 64}, "imaginary_wavenumber_per_cm": 291, "stiff_vibrations_per_cm": [2147, 2203, 2232], "bonded_neighbours_Å": {"As97": "H104 1.78, As98 2.46, As99 2.50, As4 2.75", "As98": "Si103 2.43, As6 2.44, As97 2.46, As99 2.49", "Si103": "H105 1.48, H107 1.48, H106 1.49, As98 2.43", "H104": "As97 1.78"}, "loewdin_charges_e": {"As97": 0.19, "As98": 0.16, "Si103": 0.53, "H104": -0.1, "mean of all atoms": 0.03}, "gap_eV": {"r²SCAN+rVV10": 1.54, "HSE06-D3(BJ)": 1.93}, "dipole_e_Å": -1.34}, {"state": "the path's end", "is": "a minimum", "energy_eV": 1.23, "lengths_Å": {"Si103–As98": 2.36, "H104–As97": 1.55, "Si103–H104": 3.11, "As97–As98": 2.44}, "stiff_vibrations_per_cm": [1983, 2226, 2253, 2255], "bonded_neighbours_Å": {"As97": "H104 1.55, As98 2.44, As99 2.51", "As98": "Si103 2.36, As6 2.43, As97 2.44, As99 2.45", "Si103": "H106 1.48, H105 1.48, H107 1.48, As98 2.36", "H104": "As97 1.55"}, "loewdin_charges_e": {"As97": 0.18, "As98": 0.19, "Si103": 0.55, "H104": -0.01, "mean of all atoms": 0.03}, "gap_eV": {"r²SCAN+rVV10": 1.3, "HSE06-D3(BJ)": 1.74}, "dipole_e_Å": -1.02, "other_bonds_since_the_reactants": "As4–As97 parted"}]}, "structures": {"about": "Positions in Å of the reacting groups and the atoms that hold them, with the vacuum along +z. The slab is periodic in its plane, so two bonded atoms may be printed a cell apart. The minima and saddles are r²SCAN+rVV10's.", "the path's start": "As4 8.12 2.07 16.18; As6 11.45 3.99 16.18; As97 8.51 2.75 18.50; As98 10.66 3.99 18.50; As99 8.51 5.24 18.50; Si103 10.22 4.89 22.21; H104 9.14 4.15 21.53; H105 11.41 4.02 22.35; H106 10.57 6.09 21.42; H107 9.75 5.31 23.56", "the saddle": "As4 8.09 2.04 16.37; As6 11.50 4.00 16.11; As97 8.38 3.08 18.90; As98 10.59 4.00 18.38; As99 8.64 5.54 18.51; Si103 11.13 4.36 20.72; H104 9.30 3.70 20.29; H105 11.25 3.08 21.45; H106 12.52 4.88 20.51; H107 10.41 5.43 21.46", "the path's end": "As4 8.06 1.94 16.54; As6 11.47 4.00 16.12; As97 8.59 3.72 19.32; As98 10.70 4.52 18.37; As99 8.82 6.08 18.49; Si103 12.14 4.91 20.19; H104 9.13 4.29 20.66; H105 12.18 3.66 20.98; H106 13.46 5.27 19.65; H107 11.52 6.02 20.96"}, "notes_on_the_results": {"doubts": ["By the path's end, As4–As97 parted too. The equation doesn't show that, and the energies include it.", "Another proposed path, which might be lower, came to nothing in DFT. It reacted in another way first."]}, "run_times": ["relaxations with the learned potential PET-MAD and D3(BJ) (102 atoms): 36 s on 8 vCPUs (Intel Xeon).", "search for the step's paths with the learned potential PET-MAD and D3(BJ) (107 atoms): 899 s on 16 vCPUs (AMD EPYC).", "r²SCAN+rVV10 relaxation in our DFT code, with the learned potential PET-MAD choosing the steps, 10 runs (102 to 107 atoms): 98 to 1,626 s each on 16 vCPUs (AMD EPYC, Intel Xeon).", "r²SCAN+rVV10 single point in our DFT code, with a search for lower electronic states, 13 runs (102 to 107 atoms): 192 to 830 s each on 16 vCPUs (AMD EPYC, Intel Xeon, Intel Xeon Platinum 8488C).", "r²SCAN+rVV10 relaxation of a molecule in our DFT code, with the learned potential PET-MAD choosing the steps (5 atoms): 19 s on 8 vCPUs (AMD EPYC).", "r²SCAN+rVV10 single point of a molecule in our DFT code, with a search for lower electronic states (5 atoms): 20 s on 8 vCPUs (AMD EPYC).", "r²SCAN+rVV10 search for saddles and their ends in our DFT code, with the learned potential PET-MAD choosing the steps (107 atoms): 3,284 s on 16 vCPUs (AMD EPYC).", "search for the lowest product with the learned potential PET-MAD and D3(BJ) (107 atoms): 271 s on 16 vCPUs (AMD EPYC).", "rev-vdW-DF2 single point in our DFT code, with a search for lower electronic states, 2 runs (102 to 107 atoms): 238 to 288 s each on 16 vCPUs (Intel Xeon).", "RPBE single point in our DFT code, with a search for lower electronic states, 2 runs (102 to 107 atoms): 148 to 235 s each on 16 vCPUs (AMD EPYC, Intel Xeon 6975P-C).", "HSE06-D3(BJ) single point in our DFT code, with a search for lower electronic states (107 atoms): 47 s on one H100.", "ωB97M-V single point in our DFT code, with a search for lower electronic states (107 atoms): 120 s on one H100.", "rev-vdW-DF2 single point of a molecule in our DFT code, with a search for lower electronic states (5 atoms): 10 s on 8 vCPUs (AMD EPYC).", "RPBE single point of a molecule in our DFT code, with a search for lower electronic states (5 atoms): 6 s on 8 vCPUs (AMD EPYC).", "HSE06-D3(BJ) single point of a molecule in our DFT code, with a search for lower electronic states (5 atoms): 15 s on 8 vCPUs (AMD EPYC).", "ωB97M-V single point of a molecule in our DFT code, with a search for lower electronic states (5 atoms): 37 s on 8 vCPUs (AMD EPYC).", "HSE06-D3(BJ) single point in our DFT code, with a search for lower electronic states (102 atoms): 1,326 s on 32 vCPUs (AMD EPYC).", "ωB97M-V single point in our DFT code, with a search for lower electronic states (102 atoms): 4,846 s on 32 vCPUs (Intel Xeon).", "rev-vdW-DF2 single points on 3 structures in our DFT code, with a search for lower electronic states (107 atoms): 1,329 s on 16 vCPUs (Intel Xeon).", "RPBE single points on 3 structures in our DFT code, with a search for lower electronic states (107 atoms): 460 s on 16 vCPUs (AMD EPYC).", "HSE06-D3(BJ) single points on 3 structures in our DFT code, with a search for lower electronic states (107 atoms): 5,263 s on 32 vCPUs (Intel Xeon).", "ωB97M-V single points on 3 structures in our DFT code, with a search for lower electronic states (107 atoms): 15,917 s on 32 vCPUs (AMD EPYC 9755).", "r²SCAN+rVV10 force constants by finite differences in our DFT code, 4 runs (102 to 107 atoms): 1,500 to 3,522 s each on 16 vCPUs (AMD EPYC, Intel Xeon).", "r²SCAN+rVV10 force constants by finite differences in our DFT code (5 atoms): 48 s on 8 vCPUs (AMD EPYC)."]}